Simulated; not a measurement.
{"formula": "C6H24Ba2N2NiO24", "space_group": "P-1", "property": "one free layer's structure and bands, and the energy to peel it off the crystal", "method": {"name": "r²SCAN+U+rVV10 (U = 2.4 eV on Ni), with HSE06 for the gap that is marked so", "program": "dft", "known_error": "Layers with moments or a Hubbard U are all but untested against measurement, and in our tests of r²SCAN+rVV10 on others its exfoliation energies lay within the wide scatter of measurements for three crystals and 35% under the one measurement for a fourth, the gaps of 11 monolayers were on average a fifth narrower than tunnelling spectra give on a substrate (which itself narrows them), and the ionisation energies of three dichalcogenides were within 0.15 eV of the usual values on a substrate, so that with the narrow gaps their affinities came out 0.4 to 0.6 eV too large, while wide-gap BN's ionisation energy was 1.5 eV too small. Those tests were all without HSE06."}, "notes": ["Energies are for each Å² that the layer has in the crystal.", "The layers touch through hydrogen atoms and may be held by hydrogen bonds, which hold none of the crystals in our tests.", "Here k is in the reciprocal vectors of the layer's cell.", "The layer's gap and levels depend on the Hubbard U, and on the program: in our tests on three such layers, two programs' gaps differed by 0.03 to 0.5 eV.", "The layer's values leave out spin–orbit coupling.", "The free layer keeps the order of spins that it has within the crystal, and no other was tried.", "The shortest contact between the crystal's layers is O–H.", "The layer was relaxed with about 14 Å of vacuum between its images, keeping its symmetry, and wasn't tested for distortions or unstable vibrations. Its cell is converged to about 0.3% by its stress, with any steps made between relaxations in fixed cells.", "The space group and the ground state are the bulk crystal's, as are the sizes of the errors in the later notes, though their warnings about the method hold for the layer too.", "The remaining notes are on the crystal's structure and ground state.", "In our tests on oxides of divalent Mn or Ni, the gap in r²SCAN with a U was mostly too narrow, by up to 1.8 eV.", "r²SCAN+U+rVV10 can choose the wrong magnetic order, or give one to a crystal that really has none."], "caution": "Some of these results are doubtful; see the notes after them.", "structure": {"free_layer": {"layer_group_in_its_standard_setting": "p-1", "cell": {"a": 6.757, "b": 9.796, "gamma": 103.06}, "columns": ["element", "x", "y", "height_Å", "moment_within_its_sphere_μB"], "atoms": [["Ba", 0.2281, 0.4579, -1.541, 0.0], ["Ba", 0.7719, 0.5421, 1.541, 0.0], ["Ni", 0.0, 0.0, 0.0, 1.72], ["C", 0.6017, 0.8513, -1.726, 0.0], ["C", 0.6202, 0.0049, -1.419, 0.0], ["C", 0.6798, 0.756, -0.763, 0.0], ["C", 0.3202, 0.244, 0.763, 0.0], ["C", 0.3798, 0.9951, 1.419, 0.0], ["C", 0.3983, 0.1487, 1.726, 0.0], ["O", 0.4365, 0.5333, -3.998, 0.0], ["O", 0.8231, 0.6943, -3.866, 0.0], ["O", 0.9248, 0.5023, -3.492, 0.0], ["O", 0.0462, 0.2268, -3.126, 0.0], ["O", 0.0682, 0.6938, -2.464, 0.0], ["O", 0.5312, 0.328, -2.297, 0.0], ["O", 0.491, 0.0607, -1.976, 0.0], ["O", 0.093, 0.9722, -1.966, 0.02], ["O", 0.5992, 0.6276, -0.832, 0.0], ["O", 0.7624, 0.073, -0.701, 0.03], ["O", 0.8347, 0.3648, -0.53, 0.0], ["O", 0.1759, 0.1964, -0.042, 0.03], ["O", 0.8241, 0.8036, 0.042, 0.03], ["O", 0.1653, 0.6352, 0.53, 0.0], ["O", 0.2376, 0.927, 0.701, 0.03], ["O", 0.4008, 0.3724, 0.832, 0.0], ["O", 0.9071, 0.0278, 1.966, 0.02], ["O", 0.509, 0.9393, 1.976, 0.0], ["O", 0.4688, 0.672, 2.297, 0.0], ["O", 0.9318, 0.3062, 2.464, 0.0], ["O", 0.9538, 0.7732, 3.126, 0.0], ["O", 0.0752, 0.4977, 3.492, 0.0], ["O", 0.1769, 0.3057, 3.866, 0.0], ["O", 0.5635, 0.4667, 3.998, 0.0], ["N", 0.937, 0.6294, -3.285, 0.0], ["N", 0.063, 0.3706, 3.285, 0.0], ["H", 0.3726, 0.537, -4.85, 0.0], ["H", 0.5746, 0.5917, -4.075, 0.0], ["H", 0.9093, 0.2284, -3.376, 0.0], ["H", 0.5487, 0.3575, -3.219, 0.0], ["H", 0.041, 0.1323, -2.797, 0.0], ["H", 0.6869, 0.848, -2.656, 0.0], ["H", 0.5152, 0.2245, -2.239, 0.0], ["H", 0.0631, 0.8731, -2.235, 0.0], ["H", 0.2437, 0.0005, -1.983, 0.0], ["H", 0.4441, 0.8041, -1.977, 0.0], ["H", 0.7326, 0.3717, -1.216, 0.0], ["H", 0.8197, 0.2632, -0.453, 0.0], ["H", 0.1803, 0.7368, 0.453, 0.0], ["H", 0.2674, 0.6283, 1.216, 0.0], ["H", 0.556, 0.1959, 1.977, 0.0], ["H", 0.7563, 0.9995, 1.983, 0.0], ["H", 0.9369, 0.1269, 2.235, 0.0], ["H", 0.4848, 0.7755, 2.239, 0.0], ["H", 0.3131, 0.152, 2.656, 0.0], ["H", 0.959, 0.8677, 2.797, 0.0], ["H", 0.4513, 0.6425, 3.219, 0.0], ["H", 0.0906, 0.7716, 3.376, 0.0], ["H", 0.4254, 0.4083, 4.075, 0.0], ["H", 0.6274, 0.463, 4.85, 0.0]], "relaxed_in": "r²SCAN+U+rVV10 (U = 2.4 eV on Ni)"}, "bulk_crystal": {"cell": {"a": 7.049, "b": 9.104, "c": 9.738, "alpha": 111.32, "beta": 103.71, "gamma": 96.35}, "sites": [["Ba", "2i", 0.2818, 0.1768, 0.525], ["Ni", "1a", 0, 0, 0], ["C", "2i", 0.299, 0.9072, 0.2013], ["C", "2i", 0.3153, 0.8242, 0.9201], ["C", "2i", 0.3151, 0.7792, 0.0547], ["O", "2i", 0.0643, 0.5537, 0.1637], ["O", "2i", 0.0909, 0.4321, 0.6653], ["O", "2i", 0.1111, 0.2642, 0.7762], ["O", "2i", 0.1424, 0.9138, 0.5934], ["O", "2i", 0.1734, 0.2229, 0.0475], ["O", "2i", 0.1784, 0.376, 0.3671], ["O", "2i", 0.1854, 0.0052, 0.1943], ["O", "2i", 0.1897, 0.9006, 0.8797], ["O", "2i", 0.3882, 0.6984, 0.5439], ["O", "2i", 0.3957, 0.9089, 0.3276], ["O", "2i", 0.44, 0.7769, 0.8484], ["O", "2i", 0.484, 0.5465, 0.2291], ["N", "2i", 0.0439, 0.382, 0.7602], ["H", "2i", 0.0632, 0.4267, 0.3599], ["H", "2i", 0.1419, 0.2485, 0.956], ["H", "2i", 0.1628, 0.923, 0.6998], ["H", "2i", 0.1787, 0.3279, 0.26], ["H", "2i", 0.2166, 0.831, 0.553], ["H", "2i", 0.1819, 0.6821, 0.0148], ["H", "2i", 0.3139, 0.2113, 0.0671], ["H", "2i", 0.3396, 0.5271, 0.2038], ["H", "2i", 0.3337, 0.5823, 0.4852], ["H", "2i", 0.4059, 0.721, 0.6534], ["H", "2i", 0.4438, 0.7282, 0.0834], ["H", "2i", 0.4818, 0.5587, 0.8001]], "relaxed_in": "r²SCAN+U+rVV10 (U = 2.4 eV on Ni)", "starting_structure": "a measured one from the Crystallography Open Database"}}, "values": {"exfoliation_energy_meV_per_Å2": 25.6, "exfoliation_energy_meV_per_atom": 29, "exfoliation_energy_without_relaxing_the_layer_meV_per_Å2": 32.3, "layer_band_gap_eV": 3.71, "layer_gap_is_direct": true, "layer_valence_top_at": "k = (0.5, 0)", "layer_conduction_bottom_at": "k = (0.5, 0)", "layer_band_gap_hse06_eV": 5.02, "layer_ionisation_energy_eV": 5.91, "layer_electron_affinity_eV": 2.2, "layer_magnetic_order": "ferromagnetic", "layer_net_moment_μB_per_formula_unit": 2.0, "layer_thickness_between_outermost_nuclei_Å": 9.7, "layer_strain_when_freed_percent": {"least": -4.2, "greatest": 0.9}, "layer_spacing_in_the_crystal_Å": 8.28, "shortest_contact_between_layers_Å": 1.82}, "ground_state": {"method": "r²SCAN+U+rVV10", "program": "dft", "energy_above_hull_meV_per_atom": 180, "magnetic_order": "ferromagnetic", "kind_of_order_is_decided_in_this_method": false}, "notes_on_the_results": {"notes": ["The layer changes its shape when it's freed, with atoms moving by up to 0.8 Å.", "Where the edges lie is less sure than the gap, since other valleys may come close.", "In HSE06, by the DFT code, at the same positions and without spin–orbit coupling, the layer's gap is 5.02 eV. The nitrate ion also absorbs light near 4.1 eV, by an excitation within the ion, which a band gap leaves out (in water at 303 nm: Holliman et al., 2017, Sci. Rep. 7, 11105). The crystal's gap in HSE06 is 4.91 eV.", "The remaining notes are on the crystal's structure and ground state.", "The magnetic order is undecided, since the lowest states are too close to rank with confidence. The spins lie 7.0 Å or more apart and hardly couple, so they would be paramagnetic at all but the lowest temperatures."]}, "run_times": {"this_property": ["r²SCAN+U+rVV10 single point, 17 runs (59 atoms, spin-polarised): from 21 s to 83 s (both of those: 48 k-points) on 16 vCPUs, summing to 10 min.", "r²SCAN+U+rVV10 relaxation in a fixed cell, 11 runs (59 atoms, spin-polarised): from 45 s (12 k-points, cell with vacuum, 7 steps) to 2.4 min (12 k-points, cell with vacuum, 11 steps) on 16 vCPUs, summing to 15 min.", "r²SCAN+U+rVV10 single point with band energies, 2 runs (59 atoms, 12 k-points, spin-polarised, cell with vacuum): 68 s (bands at 55 k-points) and 76 s (bands at 31 k-points) on 16 vCPUs (AMD EPYC).", "HSE06 single point with band energies (59 atoms, 6 k-points, bands at 2 k-points, spin-polarised, cell with vacuum): 1.7 min on 32 vCPUs (Intel Xeon).", "HSE06 single point with band energies (59 atoms, 12 k-points, bands at 1 k-point, spin-polarised): 54 s on 16 vCPUs (AMD EPYC).", "Together these used 8.4 vCPU-hours."]}}